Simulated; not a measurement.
{"formula": "Mg2PaNpO8", "space_group": "Cmmm", "property": "effective masses", "method": {"name": "r²SCAN without spin–orbit coupling or phonons, as the bare bands' conductivity masses, averaged over each edge's carriers at 300 K", "program": "The DFT code and BoltzTraP2 26.3.1"}, "notes": ["A carrier's mass is the harmonic mean over directions.", "The distance to the next band is the least at one k-point, among the states within 0.1 eV of the edge.", "A density-of-states mass gives the effective density of states at 300 K, and can lie under the conductivity mass where a band isn't parabolic.", "Values are capped at 50 mₑ. A heavier mass is only rough, and the interpolation's noise can make it far too light.", "In reality an actinide's 5f bands are much changed by spin–orbit coupling and by correlation, which are left out, so the figures for any edge that is made of them are only a rough guide.", "Coordinates of k are in the reciprocal axes of the conventional cell.", "The remaining notes are on the crystal's structure and ground state.", "Few compounds of Pa have been made, so a missing competing phase is likelier than usual.", "Where empty 5f levels set the gap, that in r²SCAN can be far narrower than a hybrid functional's, and we haven't tested it against measurement.", "With spin–orbit coupling a gap in r²SCAN is usually too narrow, so it needn't be nearer the real one than the gap without."], "caution": "Some of these results are doubtful; see the notes after them.", "values": {"electron_mass_mₑ": 44, "electron_masses_by_direction_mₑ": {"along b": 22, "along a": 44, "along c": "over 50"}, "electron_density_of_states_mass_mₑ": 23, "effective_density_of_conduction_states_at_300_K_per_cm3": 2.8e+21, "conduction_bottom_at": "zone-boundary point k = (0, 1, 0)", "distance_to_the_next_conduction_band_eV": 0.54, "hole_mass_mₑ": 1.5, "hole_masses_by_direction_mₑ": {"along a": 0.52, "along c": 6.8, "along b": "over 50"}, "hole_density_of_states_mass_mₑ": 6.4, "effective_density_of_valence_states_at_300_K_per_cm3": 4e+20, "valence_top_at": "near k = (0, 0.38, 0)", "distance_to_the_next_valence_band_eV": 0.58}, "structure": {"cell": {"a": 6.605, "b": 6.609, "c": 6.99}, "sites": [["Mg", "4k", 0, 0, 0.2409], ["Pa", "2b", 0.5, 0, 0], ["Np", "2c", 0.5, 0, 0.5], ["O", "4g", 0.1945, 0, 0], ["O", "4h", 0.211, 0, 0.5], ["O", "8n", 0, 0.3055, 0.2682]], "relaxed_in": "r²SCAN", "starting_structure": "a calculated one from the Alexandria database"}, "ground_state": {"method": "r²SCAN", "program": "dft", "energy_above_hull_meV_per_atom": 58, "magnetic_order": "none"}, "notes_on_the_results": {"notes": ["Electrons, whose edge lies at the zone-boundary point k = (0, 1, 0): 22.0 mₑ along b, 44.0 along a and 2800 along c, with a harmonic mean of 43.7. Their density-of-states mass, with all bands and valleys, is 23.4 mₑ. At the edge's own wavevector, the next band lies 0.75 eV higher. Among the states within 0.1 eV of the edge, that vertical distance falls to about 0.54 eV.", "Holes, whose edge lies at a point near k = (0, 0.38, 0): 0.52 mₑ along a, 6.77 along c and 140 along b, with a harmonic mean of 1.46. Their density-of-states mass, with all bands and valleys, is 6.37 mₑ. At the edge's own wavevector, the next band lies 0.93 eV lower. Among the states within 0.1 eV of the edge, that vertical distance falls to about 0.58 eV.", "The gap of these bands, 0.64 eV, is well under HSE06's with spin–orbit coupling, 2.01, so their edges may be other states than the real ones, or have other shapes."], "on_the_method": {"known_error": "We have no test on bands as narrow as its electrons', whose masses depend strongly on the functional, and whose real carriers often hop as small polarons."}}, "run_times": {"this_property": ["r²SCAN single point with band energies, 2 runs (12 atoms, 150 k-points): 13 s (bands at 80 k-points) and 21 s (bands at 1 k-point) on 4 vCPUs.", "r²SCAN single point with band energies, 4 runs (12 atoms, 150 k-points): from 15 s (bands at 320 k-points) to 27 s (bands at 270 k-points) on 16 vCPUs (Intel Xeon), summing to 78 s.", "BoltzTraP2, band interpolation and Boltzmann transport (12 atoms, 2 bands, 567 irreducible k-points): 5 s on 4 vCPUs (AMD EPYC).", "Together these used 23 vCPU-minutes."]}}